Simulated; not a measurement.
{"title": "Diffusion of B through MoP, as an interstitial", "series": ["B in conducting borides, oxides and phosphides, between the sites", "Light impurities in MoP, between the sites"], "method": "Plane-wave PAW DFT in VASP 6.6.1, in a neutral periodic cell of the ideal crystal, of fixed size, with no spin–orbit coupling. The supercells have no spin, though PBEsol tested the guest's main structures for a moment. The learned potentials PET-OMat-S 1.0 and PET-MAD-S 1.6 proposed structures and shaped the optimiser's steps, and give none of the values. r²SCAN relaxed them with quicker settings: a coarse 2×2×2 k-mesh, a smearing of 0.2 eV, a cutoff of 400 eV, and softer PAW datasets, some with fewer semicore shells. Those also gave the guest's force constants, by central differences with the host held still. Its final energies are single points at 500 eV, with the recommended or harder datasets, on a 5×5×5 mesh in the coarse mesh's density (Harris's energy), extrapolated from a smearing of 0.1 eV to none. For those each structure was given any symmetry that it had within 0.1 Å, and stretched to those datasets' lattice, which was relaxed at 800 eV. r²SCAN+rVV10, PBEsol and RPBE gave single points at those structures on the coarse mesh, stretched to each one's own lattice (for r²SCAN+rVV10 only to first order, by the pressure), and take r²SCAN's correction for the mesh and its force constants. Each relaxed its own gases and elements.", "search": "Between them the potentials found 16 forms and tried 41 paths. r²SCAN's runs on those that could matter numbered 10 for single points, 1 for relaxations and 2 for searches for saddles. Each new saddle that converged was followed down to its ends. Twenty random cases were searched again, harder and from another seed but with the same potentials. They gave no path that was over 0.02 eV (1%) lower. The guest may push out a host atom that stays near, but the crystal has no other defect. In a real film, grain boundaries are often much faster than the lattice.", "definitions": "A migration barrier is the highest saddle of the lowest path found on which the guest can travel without end in those directions, over its lowest form. Directions are on the conventional cell's three axes. The diffusivity is a lone interstitial's, from harmonic transition-state theory for each hop found, summed over the crystal's network of them. It counts only the guest's own vibrations, and leaves out the host's, tunnelling, recrossing, expansion, melting and changes of phase. The theory fails where a barrier is under a few kT, and an error of 0.1 eV is 0.75 decades at 400 °C. The activation energy and D₀ are those of the tangent to ln D against 1/kT. The permeability is the interstitials' steady flux times a film's thickness, with 1 bar of each named gas on one side and no guest on the other. It assumes a dilute solution, surfaces in equilibrium with the gases, and that no compound of the guest forms, so under a reactive gas it's only a coefficient, to be scaled down to the guest's real activity. A relaxation volume is the defect's swelling of the crystal at a fixed shape: the rise in the cell's pressure times its volume, over the bulk modulus for an even scaling of the perfect crystal. A free crystal's can differ much where the crystal is anisotropic or its atoms shift under pressure, and a small one even in sign. The strain energy is roughly what the even swelling would release, and hasn't been taken off.", "known_errors": "The main method was set against measurements of B, C, N or O in compounds: 1 of its activation energies was off by 8% (0.17 eV too high). That had too few cases for a verdict. Any other quantity here is unchecked. In tests, a still finer mesh moved barriers by up to 0.04 eV (3%) in eight cases, harder datasets at 600 eV by up to 0.01 eV (1%) in six, and a self-consistent density by as much in five. The fine mesh's own correction can be 0.2 eV (about 10%), so the path that the coarse one chose may not be quite the lowest. The cell's size wasn't tested. Relaxation volumes come from the coarse mesh, and were up to 12% off for five interstitials, and probably about 20% for copper's vacancy, though one doubtful test gave 50%. A hop that seemed to lie well under the highest had only one single point, which can miss its top.", "host": {"name": "MoP", "structure": "WC type", "space_group": "P-6m2 (187)", "r²SCAN lattice constants, Å": [3.237, 3.237, 3.184], "r²SCAN bulk modulus, under a uniform stretch with no relaxation, GPa": 233, "supercell": "128 sites, about 13 Å or more from their images", "formation energy, eV per atom": {"r²SCAN": -0.7, "r²SCAN+rVV10": -0.72, "PBEsol": -0.76, "RPBE": -0.63}, "r²SCAN mean Bader charges, e": {"Mo": 0.76, "P": -0.76}}, "traps": "In r²SCAN, the Mo vacancy binds this guest by 0.82 eV. In r²SCAN, the P vacancy binds this guest by 4.41 eV. With vacancies in equilibrium, r²SCAN has at most about 10^-9 of the guests as interstitials at 400 °C. So a measured diffusivity would be that much lower, unless the guest moves faster with vacancies, which wasn't calculated. Such traps lower the effective diffusivity, but not the steady permeation by interstitials.", "values": {"migration barrier along [0 0 1], eV": {"static": {"r²SCAN": 0.82, "r²SCAN+rVV10": 0.84, "PBEsol": 0.85, "RPBE": 0.74}, "with zero-point energies": {"r²SCAN": 0.8, "r²SCAN+rVV10": 0.82, "PBEsol": 0.82, "RPBE": 0.71}}, "migration barrier in all three dimensions, eV": {"static": {"r²SCAN": 1.62, "r²SCAN+rVV10": 1.71, "PBEsol": 1.92, "RPBE": 1.58}, "with zero-point energies": {"r²SCAN": 1.64, "r²SCAN+rVV10": 1.72, "PBEsol": 1.94, "RPBE": 1.59}}, "agreement": "r²SCAN, r²SCAN+rVV10, PBEsol and RPBE put the lowest static barrier from 0.74 to 0.85 eV, a spread of 13% of r²SCAN's value.", "diffusivity in the fastest direction": {"direction, in r²SCAN at 400 °C": "along [0 0 1]", "log₁₀ D, with D in m²/s": {"100 °C": {"r²SCAN": -17.3, "r²SCAN+rVV10": -17.6, "PBEsol": -17.7, "RPBE": -16.2}, "400 °C": {"r²SCAN": -12.4, "r²SCAN+rVV10": -12.6, "PBEsol": -12.6, "RPBE": -11.8}, "800 °C": {"r²SCAN": -10.1, "r²SCAN+rVV10": -10.2, "PBEsol": -10.3, "RPBE": -9.7}}, "activation energy at 400 °C, eV": {"r²SCAN": 0.81, "r²SCAN+rVV10": 0.84, "PBEsol": 0.84, "RPBE": 0.73}, "log₁₀ D₀ at 400 °C, with D₀ in m²/s": {"r²SCAN": -6.3, "r²SCAN+rVV10": -6.3, "PBEsol": -6.3, "RPBE": -6.3}}, "diffusivity in the slowest direction": {"direction, in r²SCAN at 400 °C": "within the (0 0 1) plane", "log₁₀ D, with D in m²/s": {"100 °C": {"r²SCAN": -28.7, "r²SCAN+rVV10": -29.9, "PBEsol": -32.7, "RPBE": -28.1}, "400 °C": {"r²SCAN": -18.8, "r²SCAN+rVV10": -19.5, "PBEsol": -21.1, "RPBE": -18.5}, "800 °C": {"r²SCAN": -14.3, "r²SCAN+rVV10": -14.7, "PBEsol": -15.7, "RPBE": -14.1}}, "activation energy at 400 °C, eV": {"r²SCAN": 1.64, "r²SCAN+rVV10": 1.72, "PBEsol": 1.94, "RPBE": 1.59}, "log₁₀ D₀ at 400 °C, with D₀ in m²/s": {"r²SCAN": -6.6, "r²SCAN+rVV10": -6.6, "PBEsol": -6.6, "RPBE": -6.6}}, "log₁₀ of the permeability in the fastest direction, in atoms m⁻¹ s⁻¹": {"under B₂H₆ and H₂": {"100 °C": {"r²SCAN": -15.6, "r²SCAN+rVV10": -14.5, "PBEsol": -13.1, "RPBE": -13.5}, "400 °C": {"r²SCAN": 3.6, "r²SCAN+rVV10": 4.3, "PBEsol": 5.0, "RPBE": 4.8}, "800 °C": {"r²SCAN": 12.7, "r²SCAN+rVV10": 13.1, "PBEsol": 13.5, "RPBE": 13.4}}}}, "the lowest form, in r²SCAN": {"form": "The guest lies 1.87 Å from the nearest site, which is one of P.", "guest's nearest atoms' distances, Å": {"P": [1.99, 1.99, 2.0], "Mo": [2.43, 2.43, 2.43, 2.43, 2.43, 2.43]}, "guest's Bader charge, e": -0.24, "guest's Bader volume, Å³": 7.2, "quanta of the guest's vibrations, meV": [42, 72, 72], "relaxation volume, Å³": 4.0, "strain energy of the fixed cell, eV": 0.01, "atoms around the guest (x y z from it, Å)": "P 0.00 -1.99 0.00; P 1.73 1.00 0.00; P -1.73 1.00 0.00; Mo 0.00 1.86 1.57; Mo 0.00 1.86 -1.57; Mo 1.61 -0.93 1.57; Mo 1.61 -0.93 -1.57; Mo -1.61 -0.93 1.57; Mo -1.61 -0.93 -1.57"}, "the highest saddle for travel along [0 0 1], in r²SCAN": {"on a hop in which": "the guest moves 1.59 Å", "form": "The guest lies 1.96 Å from the nearest site, which is one of Mo.", "guest's nearest atoms' distances, Å": {"Mo": [2.11, 2.11, 2.11], "P": [2.15, 2.15, 2.15]}, "guest's Bader charge, e": -0.22, "guest's Bader volume, Å³": 7.2, "quanta of the guest's vibrations across the path, meV": [72, 72], "relaxation volume, Å³": 7.3, "strain energy of the fixed cell, eV": 0.02, "atoms around the guest (x y z from it, Å)": "Mo 0.00 2.03 0.59; Mo 1.76 -1.01 0.59; Mo -1.76 -1.01 0.59; P 0.00 -1.91 -0.98; P 1.65 0.95 -0.98; P -1.65 0.95 -0.98; P 0.00 -1.89 2.20; P 1.63 0.94 2.20; P -1.63 0.94 2.20; Mo 0.00 1.88 -2.57; Mo 1.63 -0.94 -2.57; Mo -1.63 -0.94 -2.57"}, "the highest saddle for travel in all three dimensions, in r²SCAN": {"on a hop in which": "the guest moves 1.85 Å", "form": "The guest lies 1.62 Å from the nearest site, which is one of Mo.", "guest's nearest atoms' distances, Å": {"P": [1.88, 1.88], "Mo": [1.95, 1.95]}, "guest's Bader charge, e": -0.12, "guest's Bader volume, Å³": 7.0, "quanta of the guest's vibrations across the path, meV": [95, 120], "relaxation volume, Å³": 11.9, "strain energy of the fixed cell, eV": 0.06, "atoms around the guest (x y z from it, Å)": "P 0.66 0.38 1.72; P 0.66 0.38 -1.72; Mo -1.16 1.56 0.00; Mo 0.77 -1.79 0.00; Mo 2.28 1.32 0.00; Mo -2.45 -1.42 0.00; P -0.92 -2.47 1.63; P -0.92 -2.47 -1.63; P -2.60 0.44 1.63; P -2.60 0.44 -1.63"}, "path": {"about": "These hops can be repeated without end, with any steps between forms that differ by under 0.35 Å, which are taken to have no barrier and aren't listed. Energies here are r²SCAN's with the quicker settings, which can be 0.1 eV or more off, over form A, which is the lowest. A form with no energy wasn't fully relaxed in DFT, and its shape may be a learned potential's.", "forms": {"A": {"energy, eV": 0.0, "form": "The guest lies 1.87 Å from the nearest site, which is one of P.", "guest's nearest atoms' distances, Å": {"P": [1.99, 1.99, 2.0], "Mo": [2.43, 2.43, 2.43, 2.43, 2.43, 2.43]}}, "B": {"energy, eV": null, "form": "The guest lies 1.85 Å from the nearest site, which is one of Mo.", "guest's nearest atoms' distances, Å": {"Mo": [2.08, 2.09, 2.09], "P": [2.41, 2.41, 2.42, 2.42, 2.45, 2.45]}}}, "hops": [{"from": "A", "to": "B", "in which": "the guest moves 1.59 Å", "top, eV": 0.84}, {"from": "B", "to": "A", "in which": "the guest moves 1.59 Å", "top, eV": 0.84}]}, "run_times": ["a perfect crystal, relaxed in r²SCAN in VASP, 5 runs (1 to 12 atoms): 63 to 2,263 s each on 32 vCPUs (AMD EPYC, Intel Xeon).", "a perfect crystal, relaxed in PBEsol in VASP, 4 runs (1 to 12 atoms): 40 to 911 s each on 32 vCPUs (AMD EPYC, Intel Xeon).", "a perfect crystal, relaxed in RPBE in VASP, 4 runs (1 to 12 atoms): 49 to 3,740 s each on 32 vCPUs (AMD EPYC, Intel Xeon).", "a perfect crystal, relaxed in r²SCAN+rVV10 in VASP, 4 runs (1 to 12 atoms): 50 to 1,752 s each on 32 vCPUs (AMD EPYC, Intel Xeon).", "a reference gas, relaxed in r²SCAN in VASP, with its vibrations, 2 runs (2 to 8 atoms): 197 to 926 s each on 16 vCPUs (AMD EPYC).", "a reference gas, relaxed in PBEsol in VASP, with its vibrations, 2 runs (2 to 8 atoms): 195 to 347 s each on 16 vCPUs (AMD EPYC).", "a reference gas, relaxed in RPBE in VASP, with its vibrations, 2 runs (2 to 8 atoms): 90 to 338 s each on 16 vCPUs (AMD EPYC).", "a reference gas, relaxed in r²SCAN+rVV10 in VASP, with its vibrations, 2 runs (2 to 8 atoms): 550 to 2,376 s each on 16 vCPUs (AMD EPYC).", "single points in r²SCAN and r²SCAN+rVV10 in VASP, with Bader charges by critic2, and r²SCAN's levels on the fine mesh, 4 runs (128 to 129 atoms): 4,027 to 8,151 s each on 32 vCPUs (AMD EPYC).", "a PBEsol single point in VASP, on the coarse mesh, 4 runs (128 to 129 atoms): 669 to 892 s each on 16 vCPUs (AMD EPYC, Intel Xeon).", "a RPBE single point in VASP, on the coarse mesh, 4 runs (128 to 129 atoms): 915 to 1,391 s each on 16 vCPUs (AMD EPYC).", "a search for forms and paths with the learned potential PET-OMat-S 1.0, which only proposes structures (129 atoms): 373 s on 8 vCPUs (AMD EPYC).", "a search for forms and paths with the learned potential PET-MAD-S 1.6, which only proposes structures (129 atoms): 658 s on 8 vCPUs (Intel Xeon).", "the choice of the next runs, with any further paths from the learned potential PET-OMat-S 1.0, 3 runs: 2 to 3 s each on 4 vCPUs (AMD EPYC).", "a r²SCAN single point in VASP, to screen a proposed structure, 10 runs (129 atoms): 579 to 1,202 s each on 16 vCPUs (AMD EPYC, Intel Xeon).", "a r²SCAN relaxation in VASP, with the guest's force constants (129 atoms): 2,461 s on 32 vCPUs (Intel Xeon).", "a r²SCAN search for a saddle in VASP, with the guest's force constants and a descent to its ends, 2 runs (129 atoms): 4,699 to 7,210 s each on 32 vCPUs (AMD EPYC, Intel Xeon).", "PBEsol single points in VASP, with and without spin, 2 runs (129 atoms): 2,338 to 2,383 s each on 16 vCPUs (AMD EPYC)."]}